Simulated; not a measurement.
{"material": "amorphous SiO₂/largely crystalline HfO₂ with an oxide layer of 75% Mg and 25% Sr", "family": "dipole layers between amorphous silica and largely crystalline hafnia", "design": {"dopant": "Sr", "codopant": "Mg", "share": 75}, "added_cations_1e14_per_cm2": {"Mg": 5.44, "Sr": 1.81}, "method": "Learned potentials made this structure. NEP89 quenched the two films, and PET-MAD relaxed them, and then, with every mass set to 25 u, melted the middle of the stack at 5000 K, held it at 3200 K for 4.5 ps, cooled it to 1400 K in 9 ps and then to 100 K, and relaxed it. r²SCAN at 500 eV (PAW, Γ point, dipole correction) then relaxed it for up to 12 steps, towards 0.12 eV/Å. Atoms tagged 0 stayed where the potentials put them, and those tagged 2 moved as one body. The undoped stacks' and crystalline oxides' values were calculated beforehand in the DFT code, with the same PAW files. A threshold shift is the vacuum step of a blank, which is the same stack with a layer of HfO₂, less this stack's.", "check_against_measurements": "This method missed its check: for six elements, differences between mean shifts were 0.32 V off, where 0.25 was allowed and predicting no change gives 0.44. That supports a large change's direction, and not its size. The other quantities are unchecked. Measured with Sr alone, in other stacks: the most negative of five caps of unknown dose (Kirsch et al., Applied Physics Letters, 2008), whose shifts were 0.25 to 0.6 V in size (Sivasubramani et al., VLSI Symposium 2007).", "limits": "There is no silicon channel, gate metal or fixed charge, and the layer was put at the interface by hand. The potentials have no explicit long-range electrostatics. PET-MAD's energies favour large dipoles more than r²SCAN's do, so it probably exaggerates differences between layers. The slab's free faces can set its gap. The melt's height is fixed by an assumed volume for each oxide, which the added thickness mostly repeats.", "note": "This is one small glass. Its step scatters from glass to glass by 0.6 to 1.2 V, depending on the layer, so only the mean of many is a prediction. A state's shares are as the DFT code divides it among the atoms, and another division would give other shares.", "zero_of_the_shifts": "The blank only adds HfO₂ to HfO₂, which should shift nothing, yet its vacuum step lies 0.26 ± 0.05 V from that of the stack with no layer, for an unknown cause. So the zero of these shifts is unsure by about that much, and those from the blank were mostly more negative than the measured ones.", "threshold_shift_of_all_cells_V": {"mean": -0.595, "standard_error": 0.08, "cells": 128, "mean_from_the_stack_with_no_layer": -0.33}, "r2SCAN": {"vacuum_step_hafnia_less_silica_eV": -1.03, "slab_gap_eV": 4.233, "highest_filled_state_shares": {"O": 0.95, "Si": 0.05, "Hf": 0.0, "Sr": 0.0, "Mg": 0.01}, "lowest_empty_state_shares": {"O": 0.4, "Si": 0.0, "Hf": 0.59, "Sr": 0.0, "Mg": 0.0}, "threshold_shift_V": -0.463, "largest_force_left_eV_per_angstrom": 0.103, "dopants": {"Mg": {"effective_coordination_number": 4.35, "oxygen_bond_angstrom": 2.012, "share_of_its_oxygens_on_Si": 0.8, "share_of_its_oxygens_on_Hf": 0.2}, "Sr": {"effective_coordination_number": 4.6, "oxygen_bond_angstrom": 2.493, "share_of_its_oxygens_on_Si": 0.7, "share_of_its_oxygens_on_Hf": 0.4}}, "Si_O_Si_bridges": 41, "oxygens_on_one_Si": 14, "O_O_bonds": 0}, "HSE06_on_that_structure": {"vacuum_step_hafnia_less_silica_eV": -1.149, "slab_gap_eV": 5.294}, "structure_from_the_learned_potentials": {"cell_angstrom": [10.5, 10.5, 28.0], "elements": "O Si Si O O Si Si O O Si O O Si O O O O O Si O O O O O O O O O Si O O Si O O O Si Si O O O Si O O O Si O O Si O O Si Si Si O Si O O O O Si O O Si Si Si O Si Si O O O O Hf Hf O Hf Hf O O O Hf Hf O O O O O O O O O O Hf O O O Hf Hf Hf O O O O O O Hf O Hf O O O O O O O O O Hf Hf Hf O O O Hf O O O Hf O O Hf Hf Hf O O Hf O O Hf O O Hf O Hf O O Sr O Mg Mg O Mg Mg Mg Mg O O Sr O O", "tags": "1000101111101001001100001010101011101111000010000101110001101010001001101211121122121222121222211212211122211212112222212111111212112122221111221111111111111111", "positions_angstrom": [[10.176, 10.386, 9.963], [2.773, 7.508, 5.965], [5.548, 6.995, 6.769], [3.584, 1.217, 7.71], [2.241, 1.011, 10.052], [3.217, 6.475, 8.476], [10.381, 4.865, 10.413], [1.687, 1.235, 13.024], [6.343, 0.47, 11.877], [5.834, 10.314, 10.459], [8.455, 2.335, 9.265], [2.497, 7.604, 7.565], [3.165, 0.887, 13.537], [8.548, 8.969, 5.807], [0.393, 4.509, 6.544], [8.856, 6.999, 13.862], [6.854, 7.806, 7.281], [10.115, 5.268, 8.907], [3.48, 1.568, 9.295], [4.966, 8.942, 10.79], [9.142, 8.653, 8.378], [6.147, 5.694, 6.008], [2.276, 0.732, 5.578], [8.913, 0.657, 7.345], [0.683, 6.023, 11.201], [10.33, 0.14, 5.2], [4.269, 1.891, 12.812], [8.212, 4.478, 7.251], [1.602, 7.307, 10.654], [4.796, 1.503, 5.428], [0.42, 3.306, 10.346], [2.027, 4.667, 6.498], [2.946, 6.627, 10.038], [7.596, 8.318, 11.736], [4.814, 0.775, 9.767], [0.05, 9.358, 8.798], [5.299, 3.878, 9.551], [3.193, 0.841, 15.165], [7.312, 9.052, 14.327], [2.242, 8.397, 11.678], [6.69, 4.342, 6.708], [7.545, 0.778, 5.084], [4.416, 7.71, 5.813], [2.776, 3.269, 6.088], [8.348, 8.448, 13.217], [5.593, 3.934, 7.851], [2.401, 5.958, 5.53], [9.656, 5.201, 7.36], [9.346, 6.672, 6.749], [9.49, 9.554, 12.929], [8.824, 0.057, 5.812], [5.769, 1.983, 12.204], [7.768, 5.815, 14.198], [0.794, 8.102, 9.548], [1.202, 10.078, 5.905], [2.55, 5.073, 7.986], [4.798, 6.534, 8.13], [8.923, 4.262, 11.064], [3.834, 3.171, 9.55], [6.364, 1.635, 5.841], [5.784, 5.215, 10.318], [6.475, 1.238, 7.423], [9.388, 2.681, 10.554], [3.366, 1.736, 6.195], [7.773, 1.135, 8.407], [0.888, 9.844, 7.496], [3.834, 8.651, 12.045], [8.456, 7.984, 7.073], [6.737, 3.186, 5.596], [6.045, 2.823, 10.74], [7.258, 10.479, 9.564], [1.851, 8.677, 5.312], [4.889, 3.441, 18.746], [4.671, 2.275, 22.49], [8.156, 10.365, 17.43], [8.036, 3.642, 18.719], [1.248, 8.614, 18.801], [2.92, 1.127, 22.914], [1.112, 4.775, 17.282], [1.21, 9.87, 17.13], [2.918, 10.193, 21.387], [6.423, 10.191, 21.385], [8.431, 4.383, 14.594], [4.671, 3.528, 20.908], [6.548, 7.449, 18.505], [6.423, 8.818, 22.855], [9.921, 8.817, 22.866], [8.182, 8.78, 20.904], [1.519, 1.842, 17.716], [2.918, 6.379, 22.915], [4.753, 9.817, 17.129], [4.671, 0.804, 21.099], [9.918, 4.938, 21.391], [8.17, 6.056, 21.095], [6.422, 1.126, 22.913], [2.955, 9.917, 19.118], [8.26, 8.686, 18.678], [4.67, 7.526, 22.487], [2.857, 5.976, 17.742], [1.162, 8.78, 20.904], [8.173, 3.53, 20.906], [10.036, 9.984, 19.198], [6.351, 9.868, 19.232], [4.316, 1.769, 17.863], [1.17, 0.807, 21.098], [2.917, 4.939, 21.393], [4.669, 6.053, 21.1], [0.974, 3.465, 18.769], [6.34, 4.842, 19.297], [6.422, 3.568, 22.861], [6.592, 2.164, 19.103], [8.173, 0.807, 21.095], [6.581, 3.583, 17.086], [8.908, 7.825, 17.012], [1.169, 3.529, 20.911], [2.916, 8.819, 22.855], [6.42, 6.378, 22.914], [8.173, 2.274, 22.489], [6.42, 4.94, 21.39], [6.246, 5.795, 17.238], [4.672, 8.778, 20.904], [2.984, 7.323, 19.21], [9.666, 1.117, 15.588], [6.226, 0.8, 17.626], [6.664, 6.263, 15.365], [6.715, 2.828, 13.169], [9.918, 4.738, 19.288], [8.172, 7.526, 22.486], [9.621, 2.39, 18.406], [9.916, 3.566, 22.865], [10.156, 0.697, 17.437], [2.948, 0.47, 17.123], [1.167, 7.527, 22.488], [4.42, 4.731, 17.241], [9.917, 6.374, 22.916], [9.921, 10.188, 21.389], [9.92, 1.123, 22.916], [1.168, 6.054, 21.1], [4.737, 8.5, 18.737], [8.259, 5.272, 17.485], [2.884, 4.411, 19.225], [9.992, 6.278, 17.639], [2.92, 3.568, 22.866], [1.17, 2.273, 22.493], [10.009, 7.438, 19.236], [1.318, 7.255, 17.25], [5.172, 8.369, 14.957], [9.408, 1.614, 11.721], [8.109, 10.462, 15.318], [0.924, 0.613, 11.332], [3.753, 9.893, 13.088], [6.974, 3.043, 15.17], [7.018, 4.29, 11.738], [6.081, 6.981, 11.551], [8.643, 10.117, 11.236], [6.87, 5.758, 12.855], [4.443, 7.177, 17.081], [10.246, 2.566, 13.903], [6.639, 1.191, 15.734], [4.525, 7.418, 12.751]]}, "structure_after_r2SCAN": {"cell_angstrom": [10.5, 10.5, 28.0], "elements": "O Si Si O O Si Si O O Si O O Si O O O O O Si O O O O O O O O O Si O O Si O O O Si Si O O O Si O O O Si O O Si O O Si Si Si O Si O O O O Si O O Si Si Si O Si Si O O O O Hf Hf O Hf Hf O O O Hf Hf O O O O O O O O O O Hf O O O Hf Hf Hf O O O O O O Hf O Hf O O O O O O O O O Hf Hf Hf O O O Hf O O O Hf O O Hf Hf Hf O O Hf O O Hf O O Hf O Hf O O Sr O Mg Mg O Mg Mg Mg Mg O O Sr O O", "tags": "1000101111101001001100001010101011101111000010000101110001101010001001101211121122121222121222211212211122211212112222212111111212112122221111221111111111111111", "positions_angstrom": [[10.18, 10.499, 9.84], [2.773, 7.508, 5.965], [5.548, 6.995, 6.769], [3.584, 1.217, 7.71], [2.246, 0.939, 10.104], [3.217, 6.475, 8.476], [10.435, 4.865, 10.396], [1.854, 1.215, 12.961], [6.439, 0.546, 11.834], [5.883, 10.341, 10.446], [8.518, 2.31, 9.257], [2.497, 7.604, 7.565], [3.37, 0.986, 13.375], [8.548, 8.969, 5.807], [0.393, 4.509, 6.544], [9.391, 7.085, 13.52], [6.854, 7.806, 7.281], [10.115, 5.268, 8.907], [3.457, 1.531, 9.317], [5.119, 8.912, 10.775], [9.142, 8.653, 8.378], [6.147, 5.694, 6.008], [2.276, 0.732, 5.578], [8.913, 0.657, 7.345], [0.724, 6.032, 11.192], [10.33, 0.14, 5.2], [4.342, 2.013, 12.532], [8.212, 4.478, 7.251], [1.655, 7.33, 10.697], [4.796, 1.503, 5.428], [0.511, 3.317, 10.337], [2.027, 4.667, 6.498], [2.96, 6.63, 10.033], [7.848, 8.5, 11.696], [4.808, 0.741, 9.776], [0.05, 9.358, 8.798], [5.29, 3.875, 9.519], [3.674, 1.113, 14.959], [8.107, 9.31, 14.17], [2.409, 8.338, 11.739], [6.69, 4.342, 6.708], [7.545, 0.778, 5.084], [4.416, 7.71, 5.813], [2.776, 3.269, 6.088], [8.919, 8.568, 12.978], [5.593, 3.934, 7.851], [2.401, 5.958, 5.53], [9.656, 5.201, 7.36], [9.346, 6.672, 6.749], [10.105, 9.513, 12.416], [8.824, 0.057, 5.812], [5.878, 2.087, 12.066], [8.239, 5.976, 13.878], [0.837, 8.183, 9.638], [1.202, 10.078, 5.905], [2.55, 5.073, 7.986], [4.798, 6.534, 8.13], [8.993, 4.242, 11.012], [3.84, 3.136, 9.565], [6.364, 1.635, 5.841], [5.74, 5.225, 10.292], [6.475, 1.238, 7.423], [9.484, 2.655, 10.526], [3.366, 1.736, 6.195], [7.773, 1.135, 8.407], [0.888, 9.844, 7.496], [3.995, 8.648, 12.069], [8.456, 7.984, 7.073], [6.737, 3.186, 5.596], [6.162, 2.828, 10.575], [7.275, 10.478, 9.528], [1.851, 8.677, 5.312], [5.594, 3.819, 18.484], [5.387, 2.67, 22.218], [8.865, 10.753, 17.221], [8.739, 4.005, 18.445], [1.941, 8.979, 18.542], [3.636, 1.521, 22.642], [1.817, 5.136, 16.994], [1.902, 10.23, 16.894], [3.634, 10.587, 21.114], [7.139, 10.586, 21.113], [8.838, 4.513, 14.23], [5.386, 3.923, 20.636], [7.253, 7.826, 18.241], [7.139, 9.213, 22.583], [10.637, 9.212, 22.594], [8.897, 9.175, 20.631], [2.221, 2.204, 17.522], [3.634, 6.774, 22.643], [5.443, 10.19, 16.884], [5.387, 1.198, 20.827], [10.634, 5.332, 21.119], [8.886, 6.45, 20.823], [7.137, 1.521, 22.641], [3.662, 10.294, 18.866], [8.963, 9.061, 18.427], [5.386, 7.92, 22.215], [3.563, 6.354, 17.457], [1.878, 9.174, 20.631], [8.889, 3.925, 20.634], [10.747, 10.372, 18.941], [7.048, 10.244, 18.972], [5.024, 2.152, 17.599], [1.885, 1.201, 20.826], [3.633, 5.334, 21.121], [5.385, 6.448, 20.828], [1.677, 3.863, 18.499], [7.06, 5.228, 19.014], [7.138, 3.962, 22.589], [7.3, 2.544, 18.87], [8.888, 1.201, 20.822], [7.245, 3.89, 16.84], [9.58, 8.192, 16.752], [1.885, 3.923, 20.639], [3.632, 9.213, 22.582], [7.136, 6.772, 22.641], [8.888, 2.668, 22.216], [7.136, 5.334, 21.118], [6.957, 6.165, 16.981], [5.387, 9.173, 20.631], [3.684, 7.698, 18.929], [10.348, 1.433, 15.343], [6.916, 1.169, 17.405], [7.26, 6.557, 15.07], [6.744, 3.015, 13.024], [10.619, 5.141, 19.01], [8.888, 7.92, 22.214], [10.333, 2.8, 18.104], [10.632, 3.96, 22.592], [10.869, 1.082, 17.194], [3.633, 0.835, 16.934], [1.883, 7.921, 22.215], [5.139, 5.112, 16.981], [10.633, 6.769, 22.643], [10.636, 10.582, 21.116], [10.636, 1.517, 22.644], [1.884, 6.449, 20.827], [5.441, 8.865, 18.479], [8.968, 5.593, 17.145], [3.588, 4.814, 18.948], [10.683, 6.65, 17.375], [3.636, 3.963, 22.594], [1.885, 2.667, 22.221], [10.694, 7.821, 18.966], [2.0, 7.621, 16.992], [5.843, 8.786, 14.73], [9.455, 1.646, 11.743], [8.809, 10.749, 15.169], [0.96, 0.281, 11.439], [3.957, 9.98, 12.984], [7.387, 3.279, 14.914], [7.074, 4.385, 11.586], [6.297, 7.164, 11.492], [8.705, 10.27, 11.114], [7.265, 5.93, 12.598], [5.154, 7.562, 16.816], [10.721, 2.918, 13.622], [7.282, 1.428, 15.481], [4.804, 7.514, 12.816]]}, "run_times": ["melt and quench of 2 cells with the learned potential PET-MAD, 64 runs (160 atoms): 2,382 to 5,599 s each on 4 vCPUs (AMD EPYC, Intel Xeon).", "r²SCAN relaxation, 128 runs (160 atoms): 110 to 929 s each on 16 vCPUs (AMD EPYC, Intel Xeon).", "HSE06 single point, 4 runs (160 atoms): 426 to 671 s each on 16 vCPUs (AMD EPYC)."]}